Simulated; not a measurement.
{"formula": "B6O", "space_group": "R-3m", "property": "relaxed structure and ground state", "method": {"name": "vdW-DF3-opt2", "program": "VASP 6.6.1", "in_general": "The crystal is relaxed with density functional theory in VASP, a plane-wave PAW code, using vdW-DF3-opt2, a nonlocal van der Waals functional, with spin. DFT starts from a learned potential's guess (PET-MAD or PET-OMat) where that lies near the starting structure, and from the starting structure too where the guess goes far. A few collinear magnetic orders are tried wherever a moment survives, and the relaxation keeps the starting symmetry unless such an order lowers it. All this is at 0 K, for perfectly ordered crystals, without zero-point energy, spin–orbit coupling or a Hubbard U. VASP gives the energies, forces and stresses, and our own optimiser moves the atoms and the cell, with the stress corrected for the finite cutoff."}, "structure": {"cell": {"a": 5.377, "c": 12.263}, "sites": [["B", "18h", 0.1104, 0.8896, 0.3873], ["B", "18h", 0.1582, 0.8418, 0.1403], ["O", "6c", 0, 0, 0.1211]], "relaxed_in": "vdW-DF3-opt2", "starting_structure": "a measured one from the Crystallography Open Database", "before_relaxation": {"space_group": "R-3m", "cell": {"a": 5.374, "c": 12.331}, "sites": [["B", "18h", 0.1123, 0.8877, 0.3877], ["B", "18h", 0.152, 0.848, 0.138], ["O", "6c", 0, 0, 0.125]]}}, "values": {"volume_Å3_per_atom": 7.31, "density_g_per_cm3": 2.62, "formation_energy_eV_per_atom": -0.742, "band_gap_eV": 1.99, "least_direct_gap_eV": 1.99, "magnetic_order": "none"}, "measured": ["Measured at an unlisted temperature: a = 5.374 Å and c = 12.331 Å (AIP Conference Proceedings 231, 201, 1991; COD 1540089). The relaxed volume is 0.4% smaller. In the measured cell, the relaxed fractional coordinates put every atom within 0.07 Å of its measured place."], "notes_on_the_results": {"notes": ["Relaxed B₆O: space group R-3m, 14 atoms in the primitive cell, 7.31 Å³ per atom, 2.62 g/cm³", "Neighbours: B1 has 6 B (1 at 1.69, 4 at 1.78 and 1 at 1.81 Å). B2 has 1 O at 1.49 Å and 5 B (2 at 1.76, 2 at 1.78 and 1 at 1.81 Å). O has 3 B at 1.49 Å.", "Formation energy: −0.742 eV per atom, from α-rhombohedral B (space group R-3m) and O₂ molecules.", "Magnetism: no moments survive from a start with parallel spins.", "Band gap (vdW-DF3-opt2): 1.99 eV, direct, at the zone-boundary point k = (0, 0, 1.5). Here k is in the reciprocal axes of the conventional cell."]}, "run_times": {"this_calculation": ["VASP, vdW-DF3-opt2 single point, 2 runs (14 atoms): 25 s (4×4×4 k-mesh, spin-polarised, light settings) and 38 s (6×6×6 k-mesh) on 16 vCPUs.", "The learned potential PET-OMat, finite-difference Hessian to precondition DFT's relaxation (14 atoms): 7 s on 4 vCPUs (Intel Xeon).", "VASP, vdW-DF3-opt2 relaxation (14 atoms, 4×4×4 k-mesh, 3 steps): 45 s on 16 vCPUs (AMD EPYC).", "VASP, vdW-DF3-opt2 single point with band energies (14 atoms, 108 k-points, bands at 68 k-points): 44 s on 16 vCPUs (Intel Xeon).", "Together these used 41 vCPU-minutes."]}}